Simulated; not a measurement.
{"formula": "C10H12O4", "space_group": "P2_1", "property": "orbital make-up of the electronic states", "method": {"name": "r²SCAN+rVV10, with Löwdin's projections of the states", "program": "our DFT code", "known_error": "In our tests on 61 crystals, our DFT code and VASP agreed within 0.05 eV on a centre and 1 point on a share nine times in ten, but another choice of orbitals often changes a share by 10 to 60% of itself, and typically moves a centre by 0.1 eV, or by 0.3 for an early metal's d and 0.7 for a metal's p."}, "notes": ["Our DFT code projects the states on free atoms' orbitals, made orthogonal by Löwdin's method, and our own script averages over energy, so counts and shares are approximate.", "A shell's centre is the mean energy of the middle 80% of its filled states, over all its element's atoms, and its marks are the means around their 10% and 90% points. Its count includes its share of the bonds, so a formally empty shell has one too.", "What a shell has below the lowest energy that is counted, as in the 2s bands of N, O and F, is left out, so its count can be short.", "Energies are from the valence-band top, and states are counted down to −12 eV. A shell may have gaps between its marks, so its centre is a mean and needn't be a level. Weight in a distant band can pull a mark far out, and the centre too.", "The shares of the highest filled and the lowest empty state are means over any states that are degenerate with them. Those within 0.3 eV can differ, since a flatter band nearby can outweigh that state.", "The rest of the states lies in shells that aren't named, such as most elements' outer s, or in no orbital, as between the atoms.", "The remaining notes are on the crystal's structure and ground state.", "In a crystal of molecules, the gap in r²SCAN+rVV10 was typically 35 to 45% narrower than by G₀W₀ in our tests."], "structure": {"cell": {"a": 5.272, "b": 10.737, "c": 8.146, "beta": 107.55}, "sites": [["C", "2a", 0.0625, 0, 0.0656], ["C", "2a", 0.1109, 0.2167, 0.6757], ["C", "2a", 0.162, 0.2254, 0.18], ["C", "2a", 0.1803, 0.052, 0.3889], ["C", "2a", 0.1985, 0.0879, 0.214], ["C", "2a", 0.3151, 0.1141, 0.7005], ["C", "2a", 0.3413, 0.958, 0.0799], ["C", "2a", 0.3499, 0.303, 0.3223], ["C", "2a", 0.37, 0.2614, 0.5026], ["C", "2a", 0.3864, 0.1209, 0.533], ["H", "2a", -0.0221, 0.0742, 0.3904], ["H", "2a", 0.0323, 0.5486, 0.0553], ["H", "2a", 0.0465, 0.7465, 0.8324], ["H", "2a", 0.0692, 0.4292, 0.91], ["H", "2a", 0.1914, 0.2477, 0.0565], ["H", "2a", 0.202, 0.9516, 0.4078], ["H", "2a", 0.2346, 0.0251, 0.7258], ["H", "2a", 0.2957, 0.4016, 0.3061], ["H", "2a", 0.4135, 0.5875, 0.4551], ["H", "2a", 0.4845, 0.1389, 0.812], ["H", "2a", 0.4621, 0.8066, 0.4045], ["H", "2a", 0.4486, 0.7965, 0.6891], ["O", "2a", 0.056, 0.7305, 0.2515], ["O", "2a", 0.1336, 0.2963, 0.5529], ["O", "2a", 0.4473, 0.8801, 0.0175], ["O", "2a", 0.4661, 0.0427, 0.2014]], "relaxed_in": "r²SCAN+rVV10", "starting_structure": "a measured one from the Crystallography Open Database"}, "values": {"filled_shells": {"C 2p": {"electrons_per_atom": 2.7, "centre_eV": -4.14, "lower_mark_eV": -8.0, "upper_mark_eV": -1.2}, "H 1s": {"electrons_per_atom": 0.7, "centre_eV": -4.24, "lower_mark_eV": -8.5, "upper_mark_eV": -1.4}, "O 2p": {"electrons_per_atom": 4.5, "centre_eV": -3.11, "lower_mark_eV": -7.4, "upper_mark_eV": -0.2}}, "shares_within_0.3_eV_of_the_valence_band_top_percent": {"O 2p": 72, "C 2p": 23, "H 1s": 3, "the rest": 3}, "shares_within_0.3_eV_of_the_conduction_band_bottom_percent": {"C 2p": 51, "O 2p": 32, "H 1s": 10, "the rest": 6}, "shares_of_the_highest_filled_state_percent": {"O 2p": 76, "C 2p": 20, "H 1s": 1, "the rest": 3}, "shares_of_the_lowest_empty_state_percent": {"C 2p": 50, "O 2p": 32, "H 1s": 11, "the rest": 6}}, "ground_state": {"method": "r²SCAN+rVV10", "program": "our DFT code", "energy_above_hull_meV_per_atom": 176, "magnetic_order": "none"}, "notes_on_the_results": {"notes": ["The remaining notes are on the crystal's structure and ground state.", "Its volume ends 7% smaller than in the measured structure from which it began. The calculation leaves out thermal and zero-point expansion."]}, "run_times": {"this_property": ["Our DFT code, r²SCAN+rVV10 single point with density of states (52 atoms, 60 k-points, 462-point k-mesh for the density of states): 1.9 min on 16 vCPUs (AMD EPYC)."]}}